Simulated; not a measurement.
{"formula": "Y2O3", "space_group": "Ia-3", "property": "quasiparticle band gap", "method": {"name": "G₀W₀ from r²SCAN, without phonons or spin–orbit coupling, but for the values that name the coupling", "program": "our DFT code", "known_error": "In our tests on 25 oxides such as SnO₂, CaO and LaAlO₃, G₀W₀ from r²SCAN missed 12 measured band gaps by 0.4 eV on average, either way, and lay 0.3 above 13 edges of absorption."}, "notes": ["For the gap with spin–orbit coupling, each band edge is moved as the coupling moves it in r²SCAN.", "Excitons absorb light below this gap: by some tens of meV in a covalent semiconductor, by up to several tenths of an eV in an oxide, and by 1 to 4 eV where molecular ions or separate groups, such as NO₂⁻ or VO₄³⁻, hold them.", "Our DFT code gives the quasiparticle levels, and our own scripts extrapolate them in plane waves and k-points and interpolate them onto a denser mesh of k-points.", "Coordinates of k are in the reciprocal axes of the conventional cell."], "caution": "Some of these results are doubtful; see the notes after them.", "values": {"band_gap_eV": 6.21, "gap_type": "indirect, but nearly direct", "valence_top_at": "H", "conduction_bottom_at": "Γ", "least_direct_gap_eV": 6.23, "least_direct_gap_at": "Γ", "numerical_error_eV": 0.09, "quasiparticle_weight_at_valence_top": 0.77, "quasiparticle_weight_at_conduction_bottom": 0.84, "gap_between_the_same_states_in_r²SCAN_eV": 4.69, "gap_between_the_same_states_with_bare_exchange_eV": 13.7, "band_gap_with_spin_orbit_eV": 6.19, "valence_top_with_spin_orbit_at": "near k = (0.53, 0, 0)", "least_direct_gap_with_spin_orbit_eV": 6.22}, "measured": ["Measured: band gap 5.6 eV (approximate).", "Measured: band gap 5.6 eV (approximate value).", "Measured: band gap 5.5 eV.", "Measured: band gap 5.5 eV (bixbyite).", "Measured: band gap 5.6 eV (cubic)."], "structure": {"cell": {"a": 10.61}, "sites": [["Y", "8a", 0, 0, 0], ["Y", "24d", 0.2825, 0, 0.25], ["O", "48e", 0.0983, 0.1408, 0.6299]], "relaxed_in": "r²SCAN", "starting_structure": "a measured one from the Crystallography Open Database"}, "ground_state": {"method": "r²SCAN", "program": "our DFT code", "energy_above_hull_meV_per_atom": 0, "band_gap_eV": 4.67, "magnetic_order": "none"}, "notes_on_the_results": {"notes": ["Other k-points, in another valley or along a flat band, lie so near an edge in energy that whether the gap is direct is too close to tell.", "In r²SCAN the valence-band top is at a point near k = (0.53, 0, 0), where G₀W₀'s band is too near its own top to tell which is higher.", "On 8 k-points, with the screening and the empty bands cut off at 100 eV, G₀W₀'s gap is an unconverged 5.64 eV. Extrapolating the mesh, from 2 and 8 points, changes that by +0.01 eV. Extrapolating the basis, by runs with harder PAW files and cutoffs of up to 260 eV on a coarser mesh, and by a remainder that is fitted to higher cutoffs in small cells, changes it by +0.56 eV. The numerical error is about ±0.09 eV, mostly from the basis.", "Spin–orbit coupling changes r²SCAN's gap by under 0.02 eV.", "The remaining notes are on the crystal's structure and ground state.", "Only estimates put some other structures of this formula higher, so one may still be lower. They rest partly on a stored DFT result in ABINIT's r²SCAN, shifted by a fit to the scale of our DFT code's r²SCAN, and partly on structures that a learned potential relaxed, and DFT didn't."]}, "run_times": {"this_property": ["Our DFT code, G₀W₀@r²SCAN quasiparticle energies with their ground state, 2 runs (40 atoms, 1,516 bands, 100 eV screening cutoff): 4.0 min (1 k-point) and 12 min (2 k-points) on 4 vCPUs (AMD EPYC).", "Our DFT code, G₀W₀@r²SCAN quasiparticle energies with their ground state, 3 runs (40 atoms): from 4.7 min (1 k-point, 1,619 bands, 105 eV screening cutoff) to 13 min (2×2×2 k-mesh, 1,516 bands, 100 eV screening cutoff) on 16 vCPUs, summing to 24 min.", "Our DFT code, G₀W₀@r²SCAN quasiparticle energies with their ground state (40 atoms, 1 k-point, 5,845 bands, 260 eV screening cutoff): 20 min on 60 vCPUs (AMD EPYC).", "Our DFT code, r²SCAN+SOC single point with band energies (40 atoms, 3×3×3 k-mesh, with a search for the band edges): 25 min on 16 vCPUs (Intel Xeon).", "Our DFT code, r²SCAN single point with band energies (40 atoms, 3×3×3 k-mesh, bands at 1 k-point): 10 s on 4 vCPUs (AMD EPYC).", "Together these used 33 vCPU-hours."]}}